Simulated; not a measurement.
{"formula": "Y2Fe3Si", "space_group": "P6_3/mmc", "property": "magnetocrystalline anisotropy and orbital moments", "method": {"name": "r²SCAN with spin–orbit coupling, in the projected form, by second variation, summed by tetrahedra, without the spins' canting", "program": "dft", "known_error": "On 20 ferromagnetic metals in our tests, given their measured structures and orders, it had the measured easy direction for 16 and the anisotropy constant within a factor of two for 10, but another order can reverse its sign. r²SCAN has no unique form for spins that can tilt. On 60 random magnets with small cells, in the DFT code but with smearing, older PAW data and coarser k-meshes, the spin–orbit part in its multicollinear form, which we trust less, differed from the projected form's by a median of 21%, and had the other sign for 6."}, "notes": ["The anisotropy is for 0 K, and includes the dipolar energy. We haven't tested the orbital moments against measurements.", "The remaining notes are on the crystal's structure and ground state.", "r²SCAN puts the magnetic metals Cr, Fe and Co too low in energy beside many of their compounds, so one that has been made can seem unstable, most of all where that element is among its competing phases.", "r²SCAN can give a metal moments that are too large, or that the real one lacks, and can choose the wrong order."], "values": {"anisotropy_constant_MJ_per_m3": 0.67, "anisotropy_energy_meV_per_magnetic_atom": 0.14, "easy_axis": "c", "direction_is_clear_of_the_k_point_error": true, "orbital_moments_μB": {"spins along c": {"Y": -0.003, "Fe": 0.055}, "spins along a": {"Y": -0.003, "Fe": 0.047}}}, "structure": {"cell": {"a": 5.208, "c": 8.479}, "sites": [["Y", "4f", "1/3", "2/3", 0.0615], ["Fe", "6h", 0.8308, 0.6616, 0.25], ["Si", "2a", 0, 0, 0]], "relaxed_in": "r²SCAN", "starting_structure": "a calculated one from the Alexandria database"}, "ground_state": {"method": "r²SCAN", "program": "dft", "energy_above_hull_meV_per_atom": 88, "magnetic_order": "antiferromagnetic"}, "notes_on_the_results": {"notes": ["In the calculated order, spins are parallel out to 2.64 Å, and opposed in half of the Fe–Fe pairs at 4.51 Å and in all at 5.18 Å. The real crystal's pattern can be another.", "Spin–orbit coupling is added to the collinear state by second variation. In r²SCAN the spin moments within atomic spheres are Y ±0.15, Fe ±2.57 μB.", "The easy axis is c. Spins at right angles to it, along a, cost 0.139 meV per magnetic atom more, so K = 0.67 MJ/m³, to within about 0.01 from the k-points and how they are summed.", "In meV per magnetic atom, the energy along a less that along c is made of +0.226 from spin–orbit coupling in second variation with smearing, −0.002 from removing the smearing and −0.085 from the dipolar fields between the atoms (without a sample's shape). Half the change in each element's spin–orbit energy is Y +0.003, Fe +0.226, Si −0.004. That splits what two elements cause together equally between them, and would add up to the first part if second order were exact.", "Orbital moments are means over a site's atoms, projected on orthogonalised (Löwdin) atomic orbitals, in second variation, and positive where parallel to the atom's spin.", "The dipolar part is summed over the spin density of the run without spin–orbit coupling. It leaves out each atom's field on itself, taking an atom to be all the points that lie nearest to it. With touching spheres as the atoms, it would be −0.083 meV per magnetic atom, in place of −0.085.", "In its projected form, r²SCAN sees the spin density only along the direction that is being tested, so a tilt of the spins away from that direction has no exchange field. Symmetry lets the spins cant when they lie along some of these directions. The projected form leaves out the energy of that canting, which can exceed the whole anisotropy, and reverse its sign.", "The finest k-mesh has 1,960 points. The directions' energies are summed on it by tetrahedra, which have no smearing but converge more slowly with the k-mesh. The density, the spin and orbital moments and the elements' shares have a Gaussian smearing of 0.1 eV. The PAW data and the cutoff, of 561 eV, are the defaults of the DFT code."]}, "run_times": {"this_property": ["r²SCAN single point (12 atoms, 245 k-points, spin-polarised): 28 s on 4 vCPUs (Intel Xeon).", "NumPy and SciPy, dipolar sum over the spin density: 7 s on 4 vCPUs (Intel Xeon).", "r²SCAN single point with force-theorem magnetic anisotropy, continued from the converged state (12 atoms, 245 k-points, 1,960-point k-mesh for the non-self-consistent bands, spin-polarised): 3.5 min on 4 vCPUs (Intel Xeon).", "Together these used 17 vCPU-minutes."]}}